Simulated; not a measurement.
{"formula": "C8H9BrOS", "space_group": "P-1", "property": "relaxed structure and formation energy", "method": {"name": "r²SCAN+rVV10", "program": "dft", "known_error": "On molecular and organic crystals with hydrogen in our tests, none with a Hubbard U, it put 14 formation energies 0.1 eV per atom below their measured enthalpies, and made volumes 5% too small, on average. Its competing phases and elements may have used any of our builds. Put on one zero, their energies agreed within 0.13 meV per atom in nine of ten, but about one magnetic run in fifty ended in another state."}, "notes": ["The hull is built from a list of measured and predicted phases of these elements, in the same method. Most of those were relaxed by a learned potential and then loosely by DFT, which in a few left the potential's cell as it was.", "The formation energy leaves out zero-point energy, which matters with so much hydrogen.", "The cohesive energy is relative to free atoms, and not to free molecules.", "An organic compound can lie far above the hull and still keep, since its bonds change only over high barriers.", "The groups are judged by their atoms' distances, and leave out bonds to metals.", "A label such as C1 counts that element's sites, in the structure's order.", "The formation energy is relative to graphite, H₂ molecules, O₂ molecules, orthorhombic S₈ and solid Br₂.", "Our list of phases has no other structure of this formula, so none was compared.", "In a crystal of molecules, the gap in r²SCAN+rVV10 was typically 35 to 45% narrower than by G₀W₀ in our tests."], "structure": {"cell": {"a": 6.374, "b": 7.519, "c": 8.589, "alpha": 82.34, "beta": 89.38, "gamma": 81.07}, "sites": [["C", "2i", 0.0061, 0.2754, 0.1578], ["C", "2i", 0.0447, 0.2544, 0.4644], ["C", "2i", 0.1046, 0.1756, 0.0538], ["C", "2i", 0.137, 0.2216, 0.3077], ["C", "2i", 0.2962, 0.0625, 0.1391], ["C", "2i", 0.3526, 0.2975, 0.2848], ["C", "2i", 0.4593, 0.1943, 0.1548], ["C", "2i", 0.4664, 0.255, 0.4426], ["H", "2i", -0.0438, 0.1478, 0.5141], ["H", "2i", 0.0619, 0.616, 0.548], ["H", "2i", 0.0736, 0.1846, 0.9292], ["H", "2i", 0.1254, 0.6141, 0.8606], ["H", "2i", 0.3607, 0.9335, 0.1004], ["H", "2i", 0.3864, 0.8818, 0.8055], ["H", "2i", 0.425, 0.6502, 0.5414], ["H", "2i", 0.4786, 0.2826, 0.0462], ["H", "2i", 0.443, 0.8817, 0.5468], ["O", "2i", 0.2212, 0.0341, 0.2984], ["S", "2i", 0.2653, 0.2661, 0.5961], ["Br", "2i", 0.2963, 0.5648, 0.2246]], "relaxed_in": "r²SCAN+rVV10", "before_relaxation": {"source": "a measured one from the Crystallography Open Database", "space_group": "P-1", "cell": {"a": 6.651, "b": 7.958, "c": 8.401, "alpha": 81.03, "beta": 88.57, "gamma": 81.18}, "sites": [["C", "2i", 0.0143, 0.2677, 0.1728], ["C", "2i", 0.0621, 0.253, 0.4841], ["C", "2i", 0.1025, 0.1721, 0.0691], ["C", "2i", 0.1458, 0.2226, 0.3215], ["C", "2i", 0.29, 0.0676, 0.1528], ["C", "2i", 0.3496, 0.2944, 0.2883], ["C", "2i", 0.4471, 0.1924, 0.1584], ["C", "2i", 0.4614, 0.2614, 0.4466], ["H", "2i", 0.0022, 0.1545, 0.5355], ["H", "2i", 0.0421, 0.6464, 0.5269], ["H", "2i", 0.0585, 0.1693, 0.9654], ["H", "2i", 0.1045, 0.6532, 0.8424], ["H", "2i", 0.3423, 0.9614, 0.1103], ["H", "2i", 0.4191, 0.8692, 0.8096], ["H", "2i", 0.444, 0.6571, 0.5531], ["H", "2i", 0.4568, 0.2659, 0.0558], ["H", "2i", 0.4623, 0.854, 0.5366], ["O", "2i", 0.2252, 0.0438, 0.3181], ["S", "2i", 0.2737, 0.2858, 0.6049], ["Br", "2i", 0.2953, 0.5437, 0.2137]]}}, "values": {"formation_energy_eV_per_atom": -0.069, "energy_above_hull_meV_per_atom": 235, "cohesive_energy_eV_per_atom": 4.57, "band_gap_eV": 3.27, "gap_is_direct": false, "least_direct_gap_eV": 3.4, "density_g_per_cm3": 1.92, "volume_Å3_per_atom": 10.08, "magnetic_order": "none", "covalent_groups_of_non_metals_per_formula_unit": {"C8H9BrOS": 1}, "dimensions_of_bonding": 0, "is_polar": false, "nearest_neighbours_Å": {"C–H": 1.08, "C–C": 1.33, "C–O": 1.44, "C–S": 1.83, "C–Br": 1.98}, "neighbours": {"C1 and C3": "1 H at 1.08 Å and 2 C (1 at 1.33 and 1 at 1.51 to 1.52 Å) (C–C–C 105 to 106°)", "C2 and C8": "2 H at 1.09 Å (108 to 109° apart), 1 C at 1.50 to 1.52 Å and 1 S at 1.83 Å (C–C–S 108°)", "C4": "1 O at 1.44 Å and 3 C (1 at 1.50, 1 at 1.52 and 1 at 1.57 Å)", "C5": "1 H at 1.09 Å, 1 O at 1.44 Å and 2 C at 1.51 and 1.56 Å", "C6": "3 C (1 at 1.52, 1 at 1.54 and 1 at 1.57 Å) and 1 Br at 1.98 Å", "C7": "2 H at 1.09 Å (109° apart) and 2 C at 1.54 and 1.56 Å (C–C–C 100°)", "H1, H2, H3, H4, H5, H6, H7, H8 and H9": "1 C at 1.08 to 1.09 Å", "O": "2 C at 1.44 Å (96° apart)", "S": "2 C at 1.83 Å (95° apart)", "Br": "1 C at 1.98 Å"}, "lowest_mixture_of_other_formulas": [{"formula": "CH4", "space_group": "I-43m", "share_of_atoms": 0.375, "formation_energy_eV_per_atom": -0.258, "structure_is_from": "the Materials Project"}, {"formula": "C", "share_of_atoms": 0.325}, {"formula": "(H3O)Br", "space_group": "R3m", "share_of_atoms": 0.25, "formation_energy_eV_per_atom": -0.827, "structure_is_from": "the Materials Project"}, {"formula": "S", "share_of_atoms": 0.05}], "energy_above_that_mixture_meV_per_atom": 235}, "measured": ["Measured at an unlisted temperature: a = 6.651 Å, b = 7.958 Å, c = 8.401 Å, α = 81.03°, β = 88.57° and γ = 81.18° (Acta Crystallographica E, 2005; COD 2205654). The relaxed volume is 7.2% smaller. In the measured cell, the relaxed fractional coordinates put every atom but H within 0.21 Å of its measured place, and every H within 0.38 Å. A measured place of H is often rough, above all where it was found with X-rays, which hardly see H and put it too near the atom that it is bonded to.", "Measured: volume 10.85 Å³/atom (296 K, diffraction)."], "notes_on_the_results": {"notes": ["DFT reaches this structure both by itself and after a learned potential has taken the relaxation's first steps. No distortion of lower symmetry was looked for, except any that an order of spins or orbitals brings, so the crystal may be unstable against one.", "Its volume ends 7% smaller than in the measured structure from which it began. The calculation leaves out thermal and zero-point expansion.", "The strongest bonds, judged by their lengths, form separate C₈H₉OSBr groups, and the shortest contact between those is H–H at 2.09 Å. Between atoms other than H it is C–O at 3.33 Å.", "No moments survive from a start with parallel spins.", "The band gap is indirect, from the zone-boundary point k = (0, 0, 0.5) to the zone-boundary point k = (0, 0.5, 0.5). The least direct gap lies at the zone-boundary point k = (0.5, 0.5, 0.5). Here k is in the reciprocal axes of the conventional cell."]}, "run_times": {"relaxation_and_ground_state": ["The learned potential PET-MAD, first guess at the structure, which DFT may not use (40 atoms): 21 s on 4 vCPUs (Intel Xeon).", "r²SCAN+rVV10 single point, 2 runs (40 atoms, 24 k-points, spin-polarised): 7 to 11 s each on 16 vCPUs (AMD EPYC).", "r²SCAN+rVV10 relaxation, 5 runs (40 atoms): from 10 s (24 k-points, 2 steps) to 31 s (18 k-points, 11 steps) on 16 vCPUs (AMD EPYC), summing to 96 s.", "r²SCAN+rVV10 single point with band energies, 3 runs (40 atoms, 24 k-points): from 5 s (bands at 15 k-points) to 14 s (bands at 106 k-points) on 16 vCPUs (AMD EPYC), summing to 30 s.", "Together these used 40 vCPU-minutes."]}}